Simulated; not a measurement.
{"formula": "TlAsS2", "space_group": "P2_1/c", "property": "relaxed structure and ground state", "method": {"name": "r²SCAN0", "program": "dft", "in_general": "The crystal is relaxed with density functional theory in a plane-wave PAW code, using r²SCAN0, a hybrid of r²SCAN with a quarter of exact exchange, with spin. DFT starts from a learned potential's guess (PET-MAD or PET-OMat) where that lies near the starting structure, and from the starting structure too where the guess goes far. A few collinear magnetic orders are tried wherever a moment survives, and the relaxation keeps the starting symmetry unless such an order lowers it. All this is at 0 K, for perfectly ordered crystals, without zero-point energy, spin–orbit coupling, a Hubbard U or long-range dispersion forces. Here r²SCAN relaxes each crystal first and searches its magnetic orders. r²SCAN0 then relaxes it again on a coarser k-mesh, and its energy is corrected to the usual mesh by the change that r²SCAN shows between the two. In HSE06, where we tested it, that leaves an error of about 2 meV per atom in an insulator, and up to 20 in a metal. Where both functionals give a crystal no moments and a gap of over 0.15 eV, and r²SCAN shows that the coarser mesh displaces its structure, that is corrected in the same way.", "caveats": ["Here k is in the reciprocal axes of the conventional cell. r²SCAN0 is meant for wide gaps. In our tests, those that it put under 5 eV were 0.8 eV too wide on average.", "Spin–orbit coupling, which is left out, may narrow this gap. In our tests on 202 insulators with thallium, pooled over methods from PBE and r²SCAN to hybrids and G₀W₀, it took 0.15 eV off the gap in the median, and up to 1.0."]}, "values": {"volume_Å3_per_atom": 27.24, "density_g_per_cm3": 5.23, "formation_energy_eV_per_atom": -0.343, "band_gap_eV": 3.28, "least_direct_gap_eV": 3.35, "magnetic_order": "none"}, "structure": {"cell": {"a": 6.234, "b": 11.428, "c": 12.637, "beta": 104.49}, "sites": [["Tl", "4e", 0.1573, 0.1828, 0.0519], ["Tl", "4e", 0.2619, 0.5563, 0.8928], ["As", "4e", 0.23, 0.664, 0.2007], ["As", "4e", 0.4715, 0.0894, 0.8606], ["S", "4e", 0.1896, 0.5563, 0.6505], ["S", "4e", 0.2791, 0.0348, 0.6874], ["S", "4e", 0.2815, 0.6876, 0.3755], ["S", "4e", 0.4313, 0.2144, 0.3263]], "relaxed_in": "r²SCAN0", "starting_structure": "a measured one from the Crystallography Open Database", "before_relaxation": {"space_group": "P2_1/c", "cell": {"a": 6.114, "b": 11.313, "c": 12.296, "beta": 104.21}, "sites": [["Tl", "4e", 0.1628, 0.1879, 0.0523], ["Tl", "4e", 0.2644, 0.5557, 0.8989], ["As", "4e", 0.227, 0.6649, 0.1948], ["As", "4e", 0.466, 0.0863, 0.8647], ["S", "4e", 0.188, 0.557, 0.651], ["S", "4e", 0.271, 0.039, 0.683], ["S", "4e", 0.285, 0.689, 0.378], ["S", "4e", 0.425, 0.212, 0.333]]}}, "measured": ["Measured at an unlisted temperature: a = 6.114 Å, b = 11.313 Å, c = 12.296 Å and β = 104.21° (Balić-Žunić et al., Neues Jahrbuch für Mineralogie, Abhandlungen 168, 213, 1995; COD 9011731). The relaxed volume is 5.7% larger. In the measured cell, the relaxed fractional coordinates put every atom within 0.11 Å of its measured place."], "notes_on_the_results": {"notes": ["Relaxed TlAsS₂: space group P2_1/c, 32 atoms in the primitive cell, 27.24 Å³ per atom, 5.23 g/cm³", "Neighbours: Tl1 has 5 S at 2.99 to 3.48 Å [1 more S at 3.64 Å]. Tl2 has 5 S at 2.94 to 3.44 Å and 1 Tl at 3.71 Å [1 more S at 3.84 Å]. As1 and As2 have 3 S at 2.17 to 2.30 Å [AsS₃ trigonal pyramid]. S1 and S3 have 1 As at 2.17 to 2.19 Å and 3 Tl at 2.94 to 3.39 Å. S2 and S4 have 2 As at 2.28 to 2.30 Å (102 to 104° apart) and 2 Tl at 3.28 to 3.48 Å. The shortest Tl–As distance is 3.63 Å.", "DFT ends in this structure both from the starting structure and from a learned potential's guess. Those two relaxations were in r²SCAN, from whose result r²SCAN0 went on.", "Formation energy: −0.343 eV per atom, from hcp Tl (space group P6_3/mmc), grey As (space group R-3m) and orthorhombic S₈ (space group Fddd).", "Magnetism: no moments.", "r²SCAN had relaxed the crystal to 27.13 Å³ per atom.", "Band gap (r²SCAN0): 3.28 eV, indirect, from a point near k = (0.43, 0, −0.5) to Γ. The least direct gap is 3.35 eV, at a point near k = (0.43, 0.13, 0.25). Spin–orbit coupling, which is left out, may narrow this gap. In our tests on 202 insulators with thallium, pooled over methods from PBE and r²SCAN to hybrids and G₀W₀, it took 0.15 eV off the gap in the median, and up to 1.0. On this structure r²SCAN's gap is 2.01 eV, and its least direct gap is 2.09 eV. Here k is in the reciprocal axes of the conventional cell. r²SCAN0 is meant for wide gaps. In our tests, those that it put under 5 eV were 0.8 eV too wide on average."]}, "run_times": {"this_calculation": ["The learned potential PET-MAD, first guess at the structure, which DFT may not use (32 atoms): 12 s on 4 vCPUs (Intel Xeon).", "r²SCAN single point, 3 runs (32 atoms): from 23 s (12 k-points, spin-polarised) to 37 s (54 k-points) on 16 vCPUs (Intel Xeon), summing to 94 s.", "r²SCAN single point (32 atoms, 6 k-points): 23 s on 4 vCPUs (Intel Xeon).", "r²SCAN relaxation, 4 runs (32 atoms): from 20 s (8 k-points, 6 steps) to 43 s (12 k-points, 9 steps) on 16 vCPUs (Intel Xeon), summing to 2.0 min.", "r²SCAN0 relaxation (32 atoms, 6 k-points, 9 steps): 2.0 min on 32 vCPUs (AMD EPYC).", "r²SCAN single point with band energies, 3 runs (32 atoms, 12 k-points): from 30 s (bands at 26 k-points) to 58 s (bands at 63 k-points) on 16 vCPUs, summing to 2.1 min.", "r²SCAN0 single point with band energies (32 atoms, 8 k-points, bands at 6 k-points): 42 s on 32 vCPUs (AMD EPYC).", "Together these used 3.0 vCPU-hours."]}}